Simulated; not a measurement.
{"formula": "KCo4(PO4)3", "space_group": "Pnnm", "property": "magnetic ground state among collinear orders", "method": {"name": "r²SCAN+U (U = 2.3 eV on Co)", "program": "dft", "known_error": "On oxides and halides with a U in our tests, it told rightly whether a magnet has a net moment or is an antiferromagnet in 158 of 184, missed measured ordered moments by 0.3 μB on average, and gave an order to 10 of 11 that really have none. Its competing phases and elements may have used any of our builds. Put on one zero, their energies agreed within 0.13 meV per atom in nine of ten, but about one magnetic run in fifty ended in another state."}, "notes": ["The moments are spins alone, and a site's is that within a sphere whose radius is about 0.4 of its atom's shortest bond.", "A label such as Co1 counts that element's sites, in the structure's order.", "In our tests on oxides, the gap in r²SCAN with a U missed measured ones by 0.5 eV on average, and was about as often too wide as too narrow."], "caution": "Some of these results are doubtful; see the notes after them.", "structure": {"cell": {"a": 9.638, "b": 16.551, "c": 6.16}, "sites": [["K", "4g", 0.2001, 0.0362, 0], ["Co", "4g", 0.0395, 0.5902, 0], ["Co", "4g", 0.481, 0.6407, 0], ["Co", "8h", 0.2509, 0.7974, 0.249], ["P", "4g", 0.0429, 0.2199, 0], ["P", "4g", 0.2924, 0.4626, 0], ["P", "4g", 0.456, 0.1665, 0], ["O", "4g", 0.106, 0.3079, 0], ["O", "4g", 0.1164, 0.7748, 0], ["O", "4g", 0.1339, 0.4776, 0], ["O", "4g", 0.3604, 0.5448, 0], ["O", "4g", 0.3838, 0.8238, 0], ["O", "4g", 0.3881, 0.2542, 0], ["O", "8h", 0.0924, 0.6223, 0.2978], ["O", "8h", 0.1004, 0.1813, 0.2071], ["O", "8h", 0.163, 0.9114, 0.3003]], "relaxed_in": "r²SCAN+U (U = 2.3 eV on Co)", "starting_structure": "a calculated one from the Materials Project"}, "values": {"magnetic_order": "ferrimagnetic", "kind_of_order_is_decided_in_this_method": false, "net_moment_μB_per_formula_unit": 6.0, "magnetisation_T": 0.28, "site_moments_μB": {"Co1": -2.57, "Co2": 2.58, "Co3": 2.61, "O1": 0.04, "O2": 0.05, "O3": -0.06, "O5": 0.05, "O6": 0.06, "O8": 0.05, "O9": 0.05}, "list_of_orders": [{"order": "the ground state's order (spins opposed in none of the Co3–Co3 pairs at 3.07 Å, none of the Co1–Co1 pairs at 3.08 Å, all of the Co1–Co3 pairs at 3.69 Å and none of the Co2–Co3 pairs at 3.74 Å)", "energy_meV_per_magnetic_atom": -3.6}, {"order": "spins opposed in none of the Co3–Co3 pairs at 3.07 Å, none of the Co1–Co1 pairs at 3.08 Å, 3/4 of the Co1–Co3 pairs at 3.69 Å and half of the Co2–Co3 pairs at 3.74 Å", "energy_meV_per_magnetic_atom": -3.1}, {"order": "spins opposed in none of the Co3–Co3 pairs at 3.07 Å, half of the Co1–Co1 pairs at 3.08 Å, all of the Co1–Co3 pairs at 3.69 Å and 1/4 of the Co2–Co3 pairs at 3.74 Å", "energy_meV_per_magnetic_atom": -3.0}, {"order": "spins opposed in all of the Co3–Co3 pairs at 3.07 Å, none of the Co1–Co1 pairs at 3.08 Å, all of the Co1–Co3 pairs at 3.69 Å and half of the Co2–Co3 pairs at 3.74 Å", "energy_meV_per_magnetic_atom": -2.5}, {"order": "parallel spins", "energy_meV_per_magnetic_atom": 0}]}, "ground_state": {"method": "r²SCAN+U", "program": "dft", "energy_above_hull_meV_per_atom": 2}, "notes_on_the_results": {"notes": ["By their coarse meshes of k-points, the list's energies can be several meV off.", "The magnetic order is undecided, since the lowest states are too close to rank with confidence. One of them has a net moment of 1.5 μB per formula unit, and the values are for another. Spins are parallel out to 3.20 Å, and opposed in all of the Co1–Co3 pairs at 3.69 Å and in none of the Co2–Co3 pairs at 3.74 Å.", "This is the lowest state found from 85 collinear starts. The list's distances and energies, per Co, are from rougher runs with fewer k-points, on the structure relaxed from parallel spins. With the full k-points, and relaxed only where that promised a gain, this state lies 3.6 meV per Co below parallel spins. Relaxing this order promised next to no gain, so its structure is the one to which the parallel start relaxed. The list leaves out further states, from −2.9 up.", "The electrons with a U may settle in several states, and this is the lowest that a search found in this cell."]}}